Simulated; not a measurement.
{"formula": "V6Ga2Al", "space_group": "P-1", "property": "magnetic ground state among collinear orders", "method": {"name": "r²SCAN", "program": "dft", "known_error": "On metals of V to Ni other than oxides and halides in our tests, it told rightly whether a magnet has a net moment or is an antiferromagnet in 82 of 96, made strong magnets' net moments 14% too large on average, and gave moments to 13 of 22 that have no magnetic order. Its competing phases and elements may have used any of our builds. Put on one zero, their energies agreed within 0.13 meV per atom in nine of ten, but about one magnetic run in fifty ended in another state."}, "values": {"magnetic_order": "none", "kind_of_order_is_decided_in_this_method": true, "net_moment_μB_per_formula_unit": 0.0}, "structure": {"cell": {"a": 2.584, "b": 6.643, "c": 7.345, "alpha": 101.58, "beta": 91.91, "gamma": 93.9}, "sites": [["V", "2i", 0.2415, 0.659, 0.1055], ["V", "2i", 0.3994, 0.994, 0.6699], ["V", "2i", 0.4488, 0.3416, 0.2273], ["Ga", "2i", 0.0547, 0.313, 0.5593], ["Al", "1a", 0, 0, 0]], "relaxed_in": "r²SCAN", "starting_structure": "a calculated one from the Alexandria database"}, "ground_state": {"method": "r²SCAN", "program": "dft", "energy_above_hull_meV_per_atom": 79}, "notes_on_the_results": {"notes": ["No lower state came from starting with parallel or opposed spins. The first, coarse run had moments, which died in the relaxation."]}}